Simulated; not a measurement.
{"formula": "PuS", "space_group": "R-3m", "property": "surface energy and work function", "of": {"face": "(0 1 -1 2)", "termination": "PuS, with PuS at 2.81 Å beneath it as cut"}, "method": {"name": "r²SCAN on a slab", "program": "our DFT code", "known_error": "In our r²SCAN tests on four faces of Fe and Ni, work functions were 0.25 to 1.0 eV too low, and Fe's mean surface energy matched measurement; other magnets' are untested."}, "notes": ["The slab was started in the crystal's magnetic order, and no other was tried at the face.", "Its f electrons can settle in other orbitals than the crystal's, which isn't checked directly. In our tests that moved a metal's surface energy by about 0.1 J/m², and made an oxide's far too high.", "The surface stress is rough: in our test on one face of a metal, it went from 0.8 to 1.9 N/m with the mesh and the thickness.", "The moments are sizes, for each element's outermost atoms, however deep those lie. Each is within a sphere whose radius is about 0.4 of its atom's shortest bond, so a change in that bond at the face changes the value by that alone.", "The cut breaks 12.7 Pu–S (2.81 Å) bonds per nm², for the two new faces together.", "The slab is bare and stoichiometric. A learned potential (PET-OMat) chose its cut and starting positions, from which r²SCAN relaxed it. A reconstruction may have been missed, and no other thickness was tried.", "The values leave out spin–orbit coupling.", "The remaining notes are on the crystal's structure and ground state.", "A partly filled 5f shell has several states in r²SCAN, and a calculation can end in one that is up to 0.1 eV per atom above the lowest, with another gap and another ranking of the magnetic orders. In our tests, r²SCAN's volumes for metals with moments on plutonium ran from 6% too small to 10% too large. An order of the 5f electrons can distort a crystal far more here than it really does: in our tests it strained a cubic one by 3.5%.", "The ground state's moments on plutonium are the spins alone, without the orbital moments that spin–orbit coupling brings. The real moments on plutonium, and their order, may be quite different, and in many such metals they vanish.", "DFT can miss strong correlation in the 5f bands of plutonium, so the real states at the Fermi level may be quite different.", "r²SCAN can give a metal moments that are too large, or that the real one lacks, and can choose the wrong order."], "structure": {"cell": {"a": 3.88, "c": 10.205}, "sites": [["Pu", "3a", 0, 0, 0], ["S", "3b", 0, 0, 0.5]], "relaxed_in": "r²SCAN", "starting_structure": "a measured one from the Crystallography Open Database", "slab": {"atoms": 16, "thickness_A": 11.2, "surface_cell": {"a": 3.88, "b": 8.15, "gamma": 90.0}}}, "values": {"surface_energy_J_per_m2": 0.81, "work_function_eV": 2.32, "tensile_surface_stress_averaged_over_directions_N_per_m": 0.3, "outer_atoms_move_out_from_slab_middle_A": {"Pu": -0.12, "S": 0.12}, "moment_within_spheres_of_topmost_atoms_μB": {"Pu": 4.93}, "their_moment_within_spheres_in_the_crystal_μB": {"Pu": 4.88}}, "ground_state": {"method": "r²SCAN", "program": "our DFT code", "energy_above_hull_meV_per_atom": 0, "magnetic_order": "antiferromagnetic"}, "repeats": [{"of": "a slab", "report": ["VASP repeated this slab, with its atoms where our DFT code left them. Its figures, with our DFT code's in brackets, are: surface energy 0.85 J/m² (0.81 J/m²); surface stress 0.3 N/m (0.3 N/m); work function 2.29 eV (2.32 eV).", "Its runs were for 2 slabs together."]}], "notes_on_the_results": {"notes": ["The remaining notes are on the crystal's structure and ground state.", "The crystal's relaxation began in space group Fm-3m with 2 atoms in the primitive cell, and didn't keep that symmetry.", "Spin–orbit coupling takes the ground state's density of states at the Fermi level from 0.45 to 0.00 per eV per atom."]}, "run_times": {"this_property": ["The learned potential PET-OMat, first guess at the structure, which DFT may not use (4 atoms): 8 s on 4 vCPUs (AMD EPYC).", "The learned potential PET-OMat, screening and relaxations of candidate slabs, 3 runs (at most 96 atoms): from 17 s (1 face) to 72 s (12 faces) on 16 vCPUs, summing to 2.0 min.", "Our DFT code, r²SCAN relaxation in a fixed cell, 6 runs (spin-polarised, cell with vacuum): from 69 s (8 atoms, 100 k-points, 4 steps) to 27 min (32 atoms, 30 k-points, 5 steps) on 16 vCPUs (AMD EPYC), summing to 72 min.", "Our DFT code, r²SCAN relaxation in a fixed cell (16 atoms, 60 k-points, spin-polarised, cell with vacuum, 5 steps): 19 min on 32 vCPUs (AMD EPYC).", "Our DFT code, r²SCAN single point, 10 runs (spin-polarised): from 80 s (4 atoms, 2,352 k-points) to 32 min (16 atoms, 126 k-points, cell with vacuum) on 16 vCPUs (AMD EPYC), summing to 90 min.", "Our DFT code, r²SCAN single point, 2 runs (spin-polarised): 2.0 min (4 atoms, 1,960 k-points) and 4.1 min (8 atoms, 196 k-points, cell with vacuum) on 4 vCPUs (AMD EPYC).", "Our DFT code, r²SCAN relaxation in a fixed cell, with its SCF unconverged (16 atoms, 60 k-points, spin-polarised, cell with vacuum, 1 step): 13 min on 16 vCPUs (AMD EPYC).", "Our DFT code, r²SCAN single point with band energies (32 atoms, 56 k-points, bands at 20 k-points, spin-polarised, cell with vacuum): 18 min on 16 vCPUs (AMD EPYC).", "Together these used 63 vCPU-hours.", "These runs were for 7 cuts of its faces together."]}}